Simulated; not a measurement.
{"step": "Si–H → H in one of that atom's back bonds", "site": "a dangling bond on Si, backed by two O and one Si", "place": "1.4 Å into the amorphous SiO₂ from interface 1, Si(110) under SiO₂", "stack": "SiO₂ on Si(110)", "series": ["H that leaves one passivated site, to end in a back bond (at H123, a dangling bond on Si, backed by two O and one Si) in a stack of SiO₂ on Si(110), by the charge", "X–H → H in one of that atom's back bonds (X is the site's own atom), at the dangling bond that H123 leaves in a stack of SiO₂ on Si(110), and in stacks of the same bonding, by the channel's share of Ge"], "model": "The clean cell has 231 atoms and is 10.9 × 11.5 Å in the plane. It repeats 19 Å of Si and 12 Å of amorphous SiO₂, with no vacuum. In the plane the Si has r²SCAN's lattice constant (a = 5.444 Å). The film is one small, fully bonded network of about 2.3 g/cm³, which stands in for the glass. The channel's atoms with one, two and three bonds to O number 10, 1 and 0 at interface 1, and 10, 0 and 0 at interface 2. The cell is one of 48 networks that were annealed by switching bonds under a model of springs, with six H atoms on chosen sorts of site. The learned potential PET-MAD relaxed the lowest, and r²SCAN chose among eight for a low energy, a clean gap, a small field in the channel and a usual density. The cell was aged until 47 anneals and pushes with PET-MAD proposed nothing that r²SCAN put 0.01 eV lower. r²SCAN then relaxed its atoms and its period. A real interface has many local structures, and this is only one.", "method": "Plane-wave PAW DFT in our DFT code, with waves that fade out about a cutoff of 510 eV and end at 561, the one k-point (¼, ¼, ¼) and 0.01 eV of Gaussian smearing. A model of springs sketched routes for this step, with its possible partners and the sides from which they meet. PET-MAD and another learned potential followed those, and proposed 2 routes. The meta-GGA r²SCAN took a single point at each one's top, and relaxed the ends of each, with all atoms free in a fixed lattice. It ran a climbing-image nudged elastic band of five inner images on 2 of them, and the one with about the lowest top is given, with a preference for the named bonds and for low ends. The screened hybrid HSE06 then relaxed that route's ends and band again. The values in the double range-separated hybrid HISS are single points on HSE06's structures. The values in the GGA RPBE are single points on r²SCAN's structures. The periodic images of each stage's fitted dipole are removed by this study's own model of layered dielectrics. Every functional's start, top and end were solved with a search for lower electronic states. This is one step at one site of one model, and another mechanism can be lower. The energies have no vibrations, tunnelling or temperature.", "known_errors": "Against 10 measured activation energies of H₂'s reaction with dangling bonds and of the H's loss, with zero-point terms, HSE06 was 0.35 eV off on average (16% of their size). That missed our marks, but beat predicting no change between like cases. The others' mean misses were: HISS 0.36 eV (17%), r²SCAN 0.39 eV (18%). At the Si and Ge of a channel, its barriers counted from H₂ in the gas were on average 0.33 eV too low (21%), and its energies to free an H atom 0.48 eV too high (18%). Some of the measured barriers count from H₂ dissolved in the oxide, which could move that first error by 0.1 eV (6%) either way. Those are all in Si, SiGe, SiC or SiO₂, and no other material's, passivant's or step's energy was checked. In 162 cases drawn at random, a wider search from another seed found a top over 0.1 eV lower in r²SCAN for 11, by up to 1.05 eV (65% of its barrier). In 124 cases, VASP's r²SCAN barrier on the same structures differed by 0.01 eV on average (0.9%).", "notes": ["In HSE06 and r²SCAN H232 ends on Si113 alone, and not midway in a bond.", "In HSE06, HISS, r²SCAN and RPBE the top is lower with more unpaired spins than the path had, and has that state's energy, without a relaxation of its own."], "conventions": "The reaction energy is the end's less the start's. Each is this route's own local minimum, with the reactants or the products side by side, and their lowest form can lie well under it. Atoms keep their numbers in the clean stack, but for added ones and the site's own H, which follow those, and z runs across the layers. Each near atom is given in one periodic image, so a bond may cross the cell's edge. An IAO charge is an atom's charge in our DFT code's intrinsic atomic orbitals.", "bonds_in_HSE06": {"broken": ["Si113–Si122", "Si122–H232"], "formed": ["Si113–H232"]}, "barrier_eV": {"HSE06": 2.75, "HISS": 2.91, "r²SCAN": 2.62, "RPBE": 2.5}, "reverse_barrier_eV": {"HSE06": 0.97, "HISS": 0.98, "r²SCAN": 0.83, "RPBE": 0.88}, "reaction_energy_eV": {"HSE06": 1.78, "HISS": 1.93, "r²SCAN": 1.79, "RPBE": 1.62}, "agreement_of_the_functionals": {"spread_of_the_barrier": "0.41 eV, or 15% of HSE06's barrier", "all_give_the_reaction_energy_one_sign": true}, "paths": {"HSE06": {"distance_along_it_angstrom": [0.0, 0.78, 1.57, 2.21, 2.87, 3.53, 4.2], "uncorrected_energy_eV": [0.0, 0.47, 2.8, 2.25, 2.0, 1.84, 1.78], "lengths_angstrom": {"Si113–Si122": [2.34, 2.35, 2.96, 3.3, 3.43, 3.25, 2.86], "Si113–H232": [3.05, 2.48, 1.99, 1.57, 1.49, 1.48, 1.5], "Si122–H232": [1.47, 1.47, 1.5, 1.81, 1.98, 2.13, 2.12]}}, "r²SCAN": {"distance_along_it_angstrom": [0.0, 0.7, 1.53, 2.24, 2.96, 3.56, 4.27], "uncorrected_energy_eV": [0.0, 0.35, 2.68, 2.19, 1.98, 1.85, 1.79], "lengths_angstrom": {"Si113–Si122": [2.34, 2.34, 2.97, 3.29, 3.4, 3.21, 2.78], "Si113–H232": [3.05, 2.56, 2.03, 1.58, 1.49, 1.49, 1.5], "Si122–H232": [1.47, 1.48, 1.49, 1.77, 1.98, 2.11, 2.11]}}}, "hydrogen's_vibrations_in_r²SCAN": {"moving_atoms_with_all_others_held": ["H232"], "harmonic_modes_per_cm": {"start": [756, 839, 2222], "top": ["625i", 777, 2112], "end": [631, 766, 2067]}, "zero_point_energy_to_add_eV": {"barrier": {"H": -0.058, "D": -0.041}, "reverse_barrier": {"H": -0.036, "D": -0.025}, "reaction_energy": {"H": -0.022, "D": -0.015}}}, "rates": {"about": "Estimates as (kT/h) exp(−barrier/kT), with any zero-point term above, and with no entropy or tunnelling. They are for atoms that already lie as at that end, so the supply of a reactant isn't in them. A barrier under 0.15 eV has none, nor has a path with no top between its ends, or an end that is held or that lies over a dip. The isotope ratio is from the harmonic partition functions of the modes above. An error of 0.1 eV is a factor of 18 at 125 °C, and of 6 at 400 °C.", "forward at 125 °C": {"log10_per_second": {"HSE06": -21.2, "HISS": -23.2, "r²SCAN": -19.5, "RPBE": -18.0}, "spread_in_decades": 5.2, "rate_over_that_with_D_for_every_moving_H": 1.8}, "forward at 400 °C": {"log10_per_second": {"HSE06": -7.0, "HISS": -8.2, "r²SCAN": -6.0, "RPBE": -5.1}, "spread_in_decades": 3.1, "rate_over_that_with_D_for_every_moving_H": 1.5}, "reverse at 125 °C": {"log10_per_second": {"HSE06": 1.1, "HISS": 1.0, "r²SCAN": 2.9, "RPBE": 2.2}, "spread_in_decades": 1.9, "rate_over_that_with_D_for_every_moving_H": 1.5}, "reverse at 400 °C": {"log10_per_second": {"HSE06": 6.2, "HISS": 6.1, "r²SCAN": 7.2, "RPBE": 6.8}, "spread_in_decades": 1.1, "rate_over_that_with_D_for_every_moving_H": 1.4}}, "electrons_in_HSE06": {"gap of Si, eV": 1.13, "start": {"iao_charges": {"H232": -0.16, "Si122": 1.2, "Si113": -0.22}}, "top": {"iao_charges": {"H232": -0.07, "Si122": 1.12, "Si113": -0.17}, "hirshfeld_spins": {"Si122": -0.33, "Si113": 0.26}, "localised orbitals over the valence edge of Si": [{"eV": -0.09, "spin": "down", "filling": 1.0, "largest_shares": {"Si122": 0.31, "Si113": 0.1, "H232": 0.08, "O228": 0.06}}, {"eV": 0.11, "spin": "up", "filling": 1.0, "largest_shares": {"Si113": 0.3, "Si122": 0.08, "H232": 0.08, "Si105": 0.05}}]}, "end": {"iao_charges": {"H232": -0.06, "Si122": 0.89, "Si113": 0.0}, "localised orbitals over the valence edge of Si": [{"eV": -0.75, "spin": "both", "filling": 1.0, "largest_shares": {"Si122": 0.16, "Si105": 0.04, "Si113": 0.03}}]}}, "ends_in_HSE06": {"start": [{"atom": "H232", "bonds_angstrom": {"Si122": 1.473}}, {"atom": "Si122", "bonds_angstrom": {"H232": 1.473, "O228": 1.619, "O189": 1.627, "Si113": 2.337}, "bond_angles_degrees": [104.2, 107.1, 107.1, 111.1, 112.6, 114.0]}, {"atom": "Si113", "bonds_angstrom": {"Si122": 2.337, "Si117": 2.349, "Si118": 2.366, "Si105": 2.386}, "bond_angles_degrees": [98.4, 100.1, 104.6, 108.7, 117.7, 128.2]}], "end": [{"atom": "H232", "bonds_angstrom": {"Si113": 1.497}}, {"atom": "Si122", "bonds_angstrom": {"O228": 1.651, "O189": 1.659}, "bond_angles_degrees": [106.1]}, {"atom": "Si113", "bonds_angstrom": {"H232": 1.497, "Si117": 2.353, "Si118": 2.37, "Si105": 2.377}, "bond_angles_degrees": [91.0, 106.8, 111.2, 111.8, 114.3, 118.2]}]}, "near_atoms_in_HSE06_angstrom": {"start": {"H232": [-0.21, 0.04, 1.05], "Si122": [1.11, 0.03, 0.39], "Si113": [0.61, 0.07, -1.89], "O228": [1.88, 1.38, 0.84], "O189": [1.87, -1.32, 0.88], "O193": [-1.52, 2.21, -0.54], "O205": [-1.47, -2.39, -0.78], "Si118": [-0.65, 2.07, -1.93], "Si117": [-0.56, -1.96, -2.09], "O202": [-0.89, -1.74, 2.91], "Si157": [2.73, -2.57, 0.32], "Si154": [2.58, 2.77, 0.46], "O175": [-3.09, -0.69, 2.21], "O186": [1.82, -3.56, -0.6], "Si130": [-1.97, -0.63, 3.4], "O197": [1.68, 3.72, -0.5], "O207": [-3.39, 1.8, 1.21], "O163": [-1.65, 0.96, 3.57], "Si142": [-3.96, 0.29, 1.24], "Si105": [2.12, 0.07, -3.73], "O226": [3.93, -1.98, -0.57], "O227": [3.95, 2.41, -0.35], "Si107": [-1.99, 2.01, -3.84], "Si104": [3.49, 2.0, -3.72], "Si115": [4.81, 2.08, -1.73], "Si114": [4.86, -1.92, -1.92]}, "top, those over 0.1 Å from the start": {"H232": [0.0, 0.0, 0.0], "Si122": [1.11, 0.01, 1.0], "O228": [1.99, 1.35, 0.93], "O189": [1.96, -1.35, 1.05]}, "end, those over 0.1 Å from the start": {"H232": [1.78, 0.03, -1.07], "Si122": [0.87, 0.02, 0.84], "Si113": [0.62, 0.08, -2.02], "O228": [1.84, 1.35, 0.95], "O189": [1.87, -1.29, 0.99], "Si105": [2.09, 0.08, -3.88]}}, "other_routes_in_r²SCAN": ["It came to the given one's energies again."], "run_times": ["r²SCAN relaxation in our DFT code (231 atoms): 48 s on 16 vCPUs (AMD EPYC).", "r²SCAN single point with a search for lower states in our DFT code, 5 runs (231 atoms): 91 to 720 s each on 16 vCPUs (AMD EPYC, Intel Xeon).", "sketches of the reaction's routes from a model of springs: 4 s on 2 vCPUs (Intel Xeon).", "searches for saddles and their ends with a learned potential, and not DFT (231 atoms): 10 s on one shared H100.", "r²SCAN single point in our DFT code, 2 runs (231 atoms): 53 to 66 s each on 16 vCPUs (Intel Xeon).", "r²SCAN relaxation of a reaction's end in our DFT code, 4 runs (231 atoms): 99 to 393 s each on 16 vCPUs (Intel Xeon, Intel Xeon 6975P-C).", "search of the reaction's routes with the learned potential PET-MAD (231 atoms): 715 s on 16 vCPUs (AMD EPYC).", "r²SCAN elastic band in our DFT code, 2 runs (231 atoms): 711 to 1,092 s each on 16 vCPUs (AMD EPYC 9755, Intel Xeon).", "HSE06 relaxation in our DFT code (231 atoms): 241 s on 16 vCPUs (AMD EPYC).", "HSE06 single point with a search for lower states in our DFT code, 5 runs (231 atoms): 29 to 54 s each on one H100.", "HSE06 relaxation of a reaction's end in our DFT code, 2 runs (231 atoms): 326 to 510 s each on 16 vCPUs (Intel Xeon).", "HSE06 elastic band in our DFT code (231 atoms): 1,878 s on 32 vCPUs (AMD EPYC).", "HISS single point with a search for lower states in our DFT code, 5 runs (231 atoms): 43 to 66 s each on one H100.", "RPBE single point with a search for lower states in our DFT code, 5 runs (231 atoms): 56 to 620 s each on 16 vCPUs (AMD EPYC, AMD EPYC 9755, Intel Xeon).", "r²SCAN displacements of hydrogen in our DFT code, 3 runs (231 atoms): 189 to 281 s each on 16 vCPUs (Intel Xeon)."]}